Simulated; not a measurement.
{"formula": "NaCaBr3", "space_group": "R-3", "property": "spin–orbit splittings at the band edges", "method": {"name": "r²SCAN with spin–orbit coupling", "program": "dft", "known_error": "In our tests on 11 semiconductors with no atom heavier than tellurium, r²SCAN's split-off energies were typically 5% under the measured ones (in Carrier and Wei, arXiv:cond-mat/0403409), while its gaps are usually too narrow, and its spin splittings have had only one test against measurement (Sakano et al., arXiv:1205.3005)."}, "notes": ["The bands, and so the gap, were made self-consistent with spin–orbit coupling, with no atom moved.", "The crystal has an inversion, which with time reversal keeps every level twofold, so no band's spins are split.", "The remaining notes are on the crystal's structure and ground state.", "The gap of a halide in r²SCAN+rVV10 is typically 25 to 35% too narrow, by our tests."], "caution": "Some of these results are doubtful; see the notes after them.", "structure": {"cell": {"a": 7.301, "c": 19.821}, "sites": [["Na", "6c", 0, 0, 0.1486], ["Ca", "6c", 0, 0, 0.3434], ["Br", "18f", 0.0105, 0.314, 0.2505]], "relaxed_in": "r²SCAN+rVV10", "starting_structure": "a calculated one, made by putting other elements into a structure from the Materials Project or the Crystallography Open Database and relaxing it with the learned potential PET-OMat"}, "values": {"r²SCAN_gap_without_the_coupling_eV": 5.42, "r²SCAN_gap_with_the_coupling_eV": 5.28, "valence_top_at": "Γ", "conduction_bottom_at": "Γ", "valence_spin_splitting_meV": 0, "valence_spin_splitting_coefficient_α_eV_Å": 0, "conduction_spin_splitting_meV": 0, "conduction_spin_splitting_coefficient_α_eV_Å": 0}, "ground_state": {"method": "r²SCAN+rVV10", "program": "dft", "energy_above_hull_meV_per_atom": 6, "magnetic_order": "none"}, "notes_on_the_results": {"notes": ["Without the coupling, the valence edge at Γ has three levels within 89 meV. With it, the second pair of levels there lies 65 meV lower than the first, and the third 328 meV lower. The closest fit to one threefold level has a split-off energy of 287 meV. That doesn't count as a value, since without the coupling another level lies only 169 meV beyond them, and may be among those pairs.", "Without the coupling, the conduction edge isn't a threefold level that lies clear of the other bands, so it gets no split-off energy."]}, "run_times": {"this_property": ["r²SCAN single point, 2 runs (10 atoms): 7 s (50 k-points) and 11 s (5×5×5 k-mesh) on 4 vCPUs (Intel Xeon).", "r²SCAN single point with band energies (10 atoms, 50 k-points, bands at 40 k-points): 5 s on 16 vCPUs (Intel Xeon).", "r²SCAN single point with band energies (10 atoms, 50 k-points, bands at 3 k-points): 6 s on 4 vCPUs (Intel Xeon Platinum 8488C).", "r²SCAN+SOC single point with band energies (10 atoms, 50 k-points, with a search for the band edges over many further k-points): 6 s on 16 vCPUs (AMD EPYC).", "Together these used 4.5 vCPU-minutes."]}}